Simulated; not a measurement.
{"title": "CH₃* + H* → CH₄(g), at the two atoms of one dimer (Ga–CH₃ and As–H) on GaAs(001)-c(4×4)α", "sort": "recombinative desorption", "process": "epitaxy on GaAs from the vapour, or its doping, pretreatment or contamination", "equation": "CH₃* + H* → CH₄(g)", "surface": "GaAs(001)-c(4×4)α: blocks of three Ga–As dimers on a whole layer of As. It is clean but for the reacting site. The site is the two atoms of one dimer (Ga and As), of which the first bears CH₃ and the second H. That dimer is the middle one of its block. In the equation, * marks a group on the surface.", "series": [{"series": "recombinative desorption, as the reaction changes (crystal: GaAs; face: (001)-c(4×4)α; cover of the other sites: none; site: the two atoms of one dimer)", "what_changes": "the reaction", "here": "CH₃* + H* → CH₄(g), at the two atoms of one dimer (Ga–CH₃ and As–H)"}, {"series": "recombinative desorption, as the face changes (reaction: CH₃* + H* → CH₄(g); crystal: GaAs; cover of the other sites: none)", "what_changes": "the face", "here": "(001)-c(4×4)α, at the two atoms of one dimer (Ga–CH₃ and As–H)"}], "method": {"slab": "The slab has 8 atomic layers, and was built at the bulk's r²SCAN+rVV10 lattice constants. Its lowest two layers are held, as is the underside's ending of H on three dangling bonds in four. The top's reconstruction and cover were chosen, and weren't tested against others. For this record DFT relaxed all but the 28 held atoms of the slab's 79 (Ga₂₇As₃₅CH₁₆), in a periodic cell of 11.30 by 11.30 Å at 90° (1.28 nm²) that is 27.5 Å high.", "dft": "Plane-wave PAW DFT in our DFT code, with a cutoff of 510 eV (around which the plane waves fade out), a 2×2 mesh of k-points shifted from Γ by 0.5 and 0.5 of a step, Gaussian smearing of 0.02 eV and a dipole correction. Each gas is one molecule in a box, at the same cutoff. Structures were converged on r²SCAN+rVV10's own forces, to 0.03 eV/Å unless a doubt says otherwise, by our optimiser, in which a learned potential only chooses the next point. Each energy is then a single point with a search for lower electronic states, magnetic ones included. The values in HSE06-D3(BJ), rev-vdW-DF2 and RPBE are such single points on r²SCAN+rVV10's structures, and not those methods' own minima or saddles. RPBE has no dispersion term, so can put a state that dispersion binds, as it does a large adsorbed molecule, far too high.", "search": "Paths were searched with the potential PET-MAD (PET-MAD-S 1.6, learned from r²SCAN without spin), with D3(BJ) added. From 1 choice of reacting atoms it relaxed 97 poses with the bonds half made, tried to climb from 3 of them to saddles, and drove the bonds from 10 other starts, and found 10 paths, repeats included. 2 of the lowest paths were then tried in DFT. The record gives one that runs downhill from the gas if there is one, and otherwise the lowest, preferring those without side reactions. Each saddle has a negative curvature in DFT, and was followed down on both sides. A lower path, or another reaction altogether, may exist.", "zero_point_terms": "They are harmonic, from the vibrations of 11 atoms at and around the reacting bonds, with all the others held. Each is for r²SCAN+rVV10's own states, and needn't suit a method whose value is between others."}, "known_errors": ["This sort of step missed our check against measurements. Against 6 measured barriers to the desorption of H₂ from Si, Ge and diamond, and of HCl and HBr from Ge, with zero-point terms added and the lowest of our mechanisms for each, r²SCAN+rVV10 was off by 0.33 eV on average (15% of their mean size), and too high in 4. On the same structures the error was 0.34 eV (15%) in HSE06-D3(BJ), 0.43 eV (19%) in rev-vdW-DF2, 0.49 eV (21%) in RPBE. Of 8 differences over 0.3 eV between those cases, r²SCAN+rVV10 had the right sign in 8, and was off by 0.63 eV (39%) on average. Most of the references rest on desorption peaks with an assumed prefactor, and are uncertain by about 15%. The largest misses, on diamond, are each for one mechanism. ", "In 94 random steps of this kind, a second search with two to four times the tries found a path more than 0.1 eV lower, or one with no barrier, in 6, where barriers averaged 1.0 eV. Six slower ones hadn't ended, and neither search can find a mechanism that wasn't among its routes.", "On our structures, mostly of non-metals, VASP's single points repeated 133 of r²SCAN+rVV10's barriers to 0.008 eV on average (1% of their mean size), and 159 reaction energies to 0.012 eV (1%). A finer k-mesh moved such values by under 0.01 eV on average (under 1%), and by 0.17 eV at most.", "Energies are electronic ones, extrapolated to no smearing, with no zero-point, thermal or entropy terms and no spin–orbit coupling. They hold for this slab and coverage, and the slab's size wasn't varied for this case."], "doubts": ["Some of these results are doubtful; see the notes after them."], "reacting_bonds": {"site_and_mechanism": "the two groups join and leave", "bonds_to_form": ["C76–H75"], "bonds_to_break": ["Ga4–C76", "As6–H75"]}, "outcome": "One saddle was found on the path.", "values": [{"quantity": "barrier", "definition": "The energy of the saddle less that of the surface before the step. The path itself starts 0.21 eV above the latter, and no barrier between those two was calculated.", "eV": {"r²SCAN+rVV10": 1.49, "HSE06-D3(BJ)": 1.58, "rev-vdW-DF2": 1.39, "RPBE": 1.43}, "agreement": "The slab's 3 methods with dispersion span 0.19 eV, or 13% of r²SCAN+rVV10's value.", "zero_point_term_to_add_eV": {"r²SCAN+rVV10": -0.07}}, {"quantity": "reverse barrier", "definition": "The energy of the saddle less that of the path's end.", "eV": {"r²SCAN+rVV10": 1.88, "HSE06-D3(BJ)": 1.95, "rev-vdW-DF2": 1.91, "RPBE": 2.03}, "agreement": "The slab's 3 methods with dispersion span 0.07 eV, or 4% of r²SCAN+rVV10's value.", "zero_point_term_to_add_eV": {"r²SCAN+rVV10": -0.13}}, {"quantity": "reaction energy", "definition": "The energy of the products apart less that of the surface before the step. It's negative where the step releases energy. The surface after is the lowest of 2 relaxed forms.", "eV": {"r²SCAN+rVV10": -0.23, "HSE06-D3(BJ)": -0.18, "rev-vdW-DF2": -0.39, "RPBE": -0.68}, "agreement": "The slab's 3 methods with dispersion agree on the sign, and span 0.21 eV, or 91% of r²SCAN+rVV10's value. RPBE, without dispersion, has the same sign as r²SCAN+rVV10.", "zero_point_term_to_add_eV": {"r²SCAN+rVV10": 0.03}}, {"quantity": "reaction energy before anything leaves", "definition": "The energy of the path's end less that of the surface before the step.", "eV": {"r²SCAN+rVV10": -0.39, "HSE06-D3(BJ)": -0.37, "rev-vdW-DF2": -0.52, "RPBE": -0.6}, "agreement": "The slab's 3 methods with dispersion agree on the sign, and span 0.15 eV, or 38% of r²SCAN+rVV10's value. RPBE, without dispersion, has the same sign as r²SCAN+rVV10.", "zero_point_term_to_add_eV": {"r²SCAN+rVV10": 0.06}}, {"quantity": "desorption energy of what leaves", "definition": "The energy of the products apart less that of the path's end. It includes the surface's relaxation afterwards, and no barrier to it was searched for.", "eV": {"r²SCAN+rVV10": 0.16, "HSE06-D3(BJ)": 0.19, "rev-vdW-DF2": 0.12, "RPBE": -0.08}, "agreement": "The slab's 3 methods with dispersion agree on the sign, and span 0.07 eV, or 44% of r²SCAN+rVV10's value. RPBE, without dispersion, has the opposite sign to r²SCAN+rVV10.", "zero_point_term_to_add_eV": {"r²SCAN+rVV10": -0.03}}], "rate_constants": {"about": "log₁₀ of rates in s⁻¹ over one saddle at one site, by harmonic transition-state theory. Each takes its method's energies, and r²SCAN+rVV10's quantum vibrations of the atoms that the zero-point terms cover, with those under 50 cm⁻¹ raised to that. The spread is that of the methods with dispersion. It isn't the whole error, since tunnelling, other paths, anharmonic motion and the other atoms' entropy are left out. None is given where a barrier is too low for the theory, or from a molecule that the method binds by under 3kT. They haven't been checked against measurements, and aren't rates of growth or etching.", "tables": [{"of": "From the surface before the step over the saddle.", "rates": [{"celsius": 400, "log10_per_second": {"r²SCAN+rVV10": 2.3, "HSE06-D3(BJ)": 1.6, "rev-vdW-DF2": 3.1, "RPBE": 2.7}, "spread_in_decades": 1.5}, {"celsius": 550, "log10_per_second": {"r²SCAN+rVV10": 4.3, "HSE06-D3(BJ)": 3.7, "rev-vdW-DF2": 4.9, "RPBE": 4.6}, "spread_in_decades": 1.2}, {"celsius": 700, "log10_per_second": {"r²SCAN+rVV10": 5.7, "HSE06-D3(BJ)": 5.2, "rev-vdW-DF2": 6.2, "RPBE": 6.0}, "spread_in_decades": 1.0}]}]}, "states": {"about": "All of these are r²SCAN+rVV10's, unless a key names another method. An atom's number is its place in the cell, and a bonded neighbour is any atom within about 1.3 times the sum of the covalent radii, which at a saddle can be a mere contact. Energies count from the surface before the step, with any arriving gas far away. An imaginary wavenumber is from DFT's curvature along a direction that the optimiser's model gave, so its size is a lower limit. Stiff vibrations are the harmonic ones above 1300 cm⁻¹, of the atoms around the reacting bonds alone. Bader's charges are left out where their basins were doubtful, and on a slab with covalent bonds between like atoms, where their signs can mislead. Löwdin's are on another scale, and are too positive by the electrons that their orbitals miss, as their mean shows. A slab's gap and edges are those of the whole thin slab at its k-points, surface states and underside included, so they aren't the material's own. Those points omit Γ, so they can overstate even the slab's gap, and serve only to compare states. Where a molecule has no bound empty level, its LUMO is a state of its box. The dipole is the whole cell's, and is positive where its positive end is on top.", "in_order": [{"state": "the surface before the step", "is": "a minimum", "energy_eV": 0.0, "lengths_Å": {"C76–H75": 3.96, "Ga4–C76": 1.96, "As6–H75": 1.51}, "stiff_vibrations_per_cm": [1446, 1450, 2166, 3035, 3120, 3126], "bonded_neighbours_Å": {"Ga4": "C76 1.96, As11 2.45, As10 2.45, As6 2.64", "As6": "H75 1.51, As12 2.47, As14 2.47, Ga4 2.64", "H75": "As6 1.51", "C76": "H78 1.09, H79 1.09, H77 1.09, Ga4 1.96"}, "loewdin_charges_e": {"Ga4": 0.35, "As6": 0.2, "H75": 0.06, "C76": -0.74, "mean of all atoms": 0.03}, "gap_eV": {"r²SCAN+rVV10": 1.05, "HSE06-D3(BJ)": 1.5}, "band_edges_from_the_vacuum_eV": {"r²SCAN+rVV10": {"highest_filled": -4.74, "lowest_empty": -3.69}, "HSE06-D3(BJ)": {"highest_filled": -4.96, "lowest_empty": -3.46}}, "dipole_e_Å": -0.02}, {"state": "the path's start", "is": "a minimum", "energy_eV": 0.21, "lengths_Å": {"C76–H75": 2.91, "Ga4–C76": 1.95, "As6–H75": 1.57}, "other_bonds_since_the_reactants": "Ga4–As6 parted"}, {"state": "the saddle", "is": "a saddle", "energy_eV": 1.49, "lengths_Å": {"C76–H75": 1.55, "Ga4–C76": 2.14, "As6–H75": 1.87}, "angles_deg": {"Ga4–C76–H75": 53, "As6–H75–C76": 172}, "imaginary_wavenumber_per_cm": 1213, "stiff_vibrations_per_cm": [1433, 1448, 1476, 3011, 3096, 3144], "bonded_neighbours_Å": {"Ga4": "H75 1.72, C76 2.14, As11 2.39, As10 2.39, As6 2.88", "As6": "H75 1.87, As14 2.49, As12 2.49, Ga4 2.88", "H75": "Ga4 1.72, As6 1.87", "C76": "H79 1.09, H78 1.09, H77 1.10, Ga4 2.14"}, "loewdin_charges_e": {"Ga4": 0.36, "As6": -0.05, "H75": 0.17, "C76": -0.69, "mean of all atoms": 0.03}, "gap_eV": {"r²SCAN+rVV10": 1.13, "HSE06-D3(BJ)": 1.57}, "dipole_e_Å": 0.04}, {"state": "the path's end", "is": "a minimum", "energy_eV": -0.39, "lengths_Å": {"C76–H75": 1.09, "Ga4–C76": 3.25, "As6–H75": 3.56}, "stiff_vibrations_per_cm": [1322, 1340, 1550, 1553, 3003, 3094, 3140, 3153], "bonded_neighbours_Å": {"Ga4": "As11 2.40, As10 2.40, As6 2.48", "As6": "Ga4 2.48, As14 2.51, As12 2.51", "H75": "C76 1.09", "C76": "H78 1.09, H79 1.09, H77 1.09, H75 1.09"}, "loewdin_charges_e": {"Ga4": 0.24, "As6": 0.01, "H75": 0.18, "C76": -0.62, "mean of all atoms": 0.03}, "gap_eV": {"r²SCAN+rVV10": 1.16, "HSE06-D3(BJ)": 1.61}, "dipole_e_Å": -0.07}, {"state": "the surface after the step", "is": "a minimum", "bonded_neighbours_Å": {"Ga4": "As10 2.40, As11 2.40, As6 2.47", "As6": "Ga4 2.47, As12 2.50, As14 2.50"}, "loewdin_charges_e": {"Ga4": 0.25, "As6": 0.02, "mean of all atoms": 0.03}, "gap_eV": {"r²SCAN+rVV10": 1.16, "HSE06-D3(BJ)": 1.6}, "band_edges_from_the_vacuum_eV": {"r²SCAN+rVV10": {"highest_filled": -4.94, "lowest_empty": -3.79}, "HSE06-D3(BJ)": {"highest_filled": -5.14, "lowest_empty": -3.54}}, "dipole_e_Å": -0.17}, {"state": "the leaving gas", "is": "a molecule of CH₄", "lengths_Å": {"C76–H75": 1.09}, "bonded_neighbours_Å": {"H75": "C76 1.09", "C76": "H79 1.09, H78 1.09, H75 1.09, H77 1.09"}, "loewdin_charges_e": {"H75": 0.21, "C76": -0.65, "mean of all atoms": 0.04}, "homo_lumo_gap_eV": {"r²SCAN+rVV10": 9.74, "HSE06-D3(BJ)": 10.18}}]}, "structures": {"about": "Positions in Å of the reacting groups and the atoms that hold them, with the vacuum along +z. The slab is periodic in its plane, so two bonded atoms may be printed a cell apart. The minima and saddles are r²SCAN+rVV10's.", "the path's start": "Ga4 5.90 5.90 16.77; As6 8.45 8.45 16.77; As10 7.11 4.32 15.41; As11 4.32 7.11 15.41; As12 9.88 7.11 15.24; As14 7.11 9.88 15.24; H75 7.34 7.34 16.76; C76 5.82 5.82 18.71; H77 5.09 5.06 18.99; H78 6.80 5.54 19.12; H79 5.52 6.78 19.13", "the saddle": "Ga4 6.27 6.27 16.44; As6 8.29 8.29 16.75; As10 7.16 4.31 15.42; As11 4.31 7.16 15.42; As12 9.86 7.07 15.25; As14 7.07 9.86 15.25; H75 7.13 7.13 17.65; C76 6.25 6.26 18.58; H77 5.49 5.46 18.61; H78 7.14 5.89 19.10; H79 5.84 7.13 19.08", "the path's end": "Ga4 6.49 6.49 16.18; As6 8.19 8.19 16.78; As10 7.14 4.30 15.45; As11 4.30 7.14 15.44; As12 9.86 7.10 15.26; As14 7.10 9.86 15.26; H75 6.09 6.09 18.74; C76 5.33 5.35 18.99; H77 4.91 4.90 18.10; H78 5.79 4.58 19.61; H79 4.54 5.85 19.55"}, "notes_on_the_results": {"doubts": ["As relaxed, the path's start differs from the surface as it was built and described: it has lost 1 Ga–As bond."]}, "run_times": ["relaxations with the learned potential PET-MAD and D3(BJ) (79 atoms): 44 s on 8 vCPUs (AMD EPYC).", "search for the step's paths with the learned potential PET-MAD and D3(BJ) (79 atoms): 1,651 s on 16 vCPUs (AMD EPYC).", "r²SCAN+rVV10 relaxation in our DFT code, with the learned potential PET-MAD choosing the steps, 3 runs (74 to 79 atoms): 107 to 233 s each on 16 vCPUs (AMD EPYC, AMD EPYC 9755, Intel Xeon).", "r²SCAN+rVV10 single point in our DFT code, with a search for lower electronic states, 7 runs (74 to 79 atoms): 138 to 485 s each on 16 vCPUs (AMD EPYC, Intel Xeon).", "r²SCAN+rVV10 search for saddles and their ends in our DFT code, with the learned potential PET-MAD choosing the steps (79 atoms): 6,338 s on 16 vCPUs (Intel Xeon).", "r²SCAN+rVV10 relaxation of a molecule in our DFT code, with the learned potential PET-MAD choosing the steps (5 atoms): 52 s on 8 vCPUs (Intel Xeon).", "r²SCAN+rVV10 single point of a molecule in our DFT code, with a search for lower electronic states (5 atoms): 54 s on 8 vCPUs (Intel Xeon).", "rev-vdW-DF2 single point of a molecule in our DFT code, with a search for lower electronic states (5 atoms): 35 s on 8 vCPUs (Intel Xeon).", "RPBE single point of a molecule in our DFT code, with a search for lower electronic states (5 atoms): 21 s on 8 vCPUs (Intel Xeon).", "HSE06-D3(BJ) single point of a molecule in our DFT code, with a search for lower electronic states (5 atoms): 35 s on 8 vCPUs (Intel Xeon).", "rev-vdW-DF2 single point in our DFT code, with a search for lower electronic states (79 atoms): 254 s on 16 vCPUs (Intel Xeon).", "RPBE single point in our DFT code, with a search for lower electronic states (79 atoms): 600 s on 16 vCPUs (Intel Xeon).", "HSE06-D3(BJ) single point in our DFT code, with a search for lower electronic states (79 atoms): 25 s on one H100.", "rev-vdW-DF2 single points on 3 structures in our DFT code, with a search for lower electronic states (79 atoms): 736 s on 16 vCPUs (Intel Xeon).", "RPBE single points on 3 structures in our DFT code, with a search for lower electronic states (79 atoms): 485 s on 16 vCPUs (Intel Xeon).", "HSE06-D3(BJ) single points on 3 structures in our DFT code, with a search for lower electronic states (79 atoms): 69 s on one H100.", "r²SCAN+rVV10 force constants by finite differences in our DFT code, 4 runs (74 to 79 atoms): 752 to 3,721 s each on 16 vCPUs (AMD EPYC, Intel Xeon).", "r²SCAN+rVV10 force constants by finite differences in our DFT code (5 atoms): 184 s on 8 vCPUs (Intel Xeon)."]}